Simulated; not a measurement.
{"formula": "Hf2PdPt3", "space_group": "P4mm", "property": "relaxed structure and formation energy", "method": {"name": "r²SCAN", "program": "our DFT code", "known_error": "On alloys and other crystals with few anions or none in our tests, it missed measured formation enthalpies by 0.05 eV per atom and volumes by 1.5% on average. Its competing phases and elements may have used any of our builds. Put on one zero, their energies agreed within 0.13 meV per atom in nine of ten, but about one magnetic run in fifty ended in another state."}, "notes": ["A learned potential took the relaxation's first steps, and DFT finished it. No distortion of lower symmetry was looked for, except any that an order of spins or orbitals brings, so the crystal may be unstable against one.", "The values with spin–orbit coupling rest on a further run, with no atom moved. All the others leave it out. In our tests on six compounds, our DFT code and VASP differed by 0.01 eV per atom on average in the coupling's effect on the formation energy.", "The hull is built from a list of measured and predicted phases of these elements, in the same method. Most of those were relaxed by a learned potential and then loosely by DFT, which in a few left the potential's cell as it was.", "In our tests the cohesive energies of 22 transition metals missed by 0.4 eV per atom on average, and a compound carries its elements' errors in proportion.", "The states at the Fermi level are averaged over about 0.1 eV.", "A label such as Hf1 counts that element's sites, in the structure's order.", "The formation energy is relative to hcp Hf, fcc Pd (ferromagnetic in r²SCAN, unlike the real metal; the moments lower that metal by about 10 meV per Pd atom) and fcc Pt.", "Our list of phases has no other structure of this formula, so none was compared."], "values": {"formation_energy_eV_per_atom": -1.055, "energy_above_hull_meV_per_atom": 70, "cohesive_energy_eV_per_atom": 6.7, "band_gap_eV": 0.0, "states_at_fermi_level_per_eV_per_atom": 0.55, "unenhanced_sommerfeld_coefficient_mJ_per_K2_per_mol_of_atoms": 1.3, "density_g_per_cm3": 16.98, "volume_Å3_per_atom": 17.09, "magnetic_order": "none", "formation_energy_with_spin_orbit_eV_per_atom": -1.029, "band_gap_with_spin_orbit_eV": 0.0, "states_at_fermi_level_with_spin_orbit_per_eV_per_atom": 0.59, "dimensions_of_bonding": 3, "is_polar": true, "nearest_neighbours_Å": {"Hf–Pt": 2.77, "Pd–Pt": 2.78, "Pt–Pt": 2.8}, "neighbours": {"Hf1": "9 Pt (4 at 2.79, 4 at 2.81 and 1 at 3.00 Å), 1 Pd at 2.93 Å and 4 Hf at 3.43 Å", "Hf2": "6 Pt (4 at 2.77, 1 at 2.94 and 1 at 2.96 Å), 4 Pd at 2.83 Å and 4 Hf at 3.43 Å", "Pd": "5 Pt (1 at 2.78 and 4 at 2.86 Å) and 5 Hf (4 at 2.83 and 1 at 2.93 Å)", "Pt1": "5 Hf (4 at 2.77 and 1 at 3.00 Å), 1 Pd at 2.78 Å and 4 Pt at 2.91 Å", "Pt2": "5 Hf (4 at 2.79 and 1 at 2.94 Å) and 5 Pt (1 at 2.80 and 4 at 2.91 Å)", "Pt3": "1 Pt at 2.80 Å, 5 Hf (4 at 2.81 and 1 at 2.96 Å) and 4 Pd at 2.86 Å"}, "shortest_distances_of_other_pairs_Å": {"Pd–Pd": 3.43}, "lowest_mixture_of_other_formulas": [{"formula": "HfPdPt2", "space_group": "P4/mmm", "share_of_atoms": 0.667, "formation_energy_eV_per_atom": -1.077, "structure_is_from": "OQMD"}, {"formula": "HfPt", "space_group": "Cmcm", "share_of_atoms": 0.333, "formation_energy_eV_per_atom": -1.221, "structure_is_from": "the Materials Project"}], "energy_above_that_mixture_meV_per_atom": 70}, "structure": {"cell": {"a": 3.433, "c": 8.7}, "sites": [["Hf", "1a", 0, 0, 0], ["Hf", "1b", 0.5, 0.5, 0.4971], ["Pd", "1a", 0, 0, 0.6635], ["Pt", "1a", 0, 0, 0.3444], ["Pt", "1b", 0.5, 0.5, 0.159], ["Pt", "1b", 0.5, 0.5, 0.8372]], "relaxed_in": "r²SCAN", "before_relaxation": {"source": "a calculated one from the Open Quantum Materials Database", "space_group": "P4mm", "cell": {"a": 3.449, "c": 8.758}, "sites": [["Hf", "1a", 0, 0, 0], ["Hf", "1b", 0.5, 0.5, 0.4957], ["Pd", "1a", 0, 0, 0.6623], ["Pt", "1a", 0, 0, 0.3439], ["Pt", "1b", 0.5, 0.5, 0.1582], ["Pt", "1b", 0.5, 0.5, 0.8376]]}}, "notes_on_the_results": {"notes": ["No lower state came from starting with parallel or opposed spins."]}, "run_times": {"relaxation_and_ground_state": ["The learned potential PET-MAD, first guess at the structure, which DFT may not use (6 atoms): 10 s on 4 vCPUs (Intel Xeon).", "Our DFT code, r²SCAN single point, 12 runs: from 8 s (6 atoms, 300 k-points, spin-polarised, light settings) to 37 s (12 atoms, 150 k-points, spin-polarised, light settings) on 4 vCPUs (AMD EPYC), summing to 3.1 min.", "Our DFT code, r²SCAN single point (12 atoms, 192 k-points, spin-polarised, light settings): 23 s on 16 vCPUs (Intel Xeon).", "Our DFT code, r²SCAN relaxation (6 atoms, 384 k-points, 4 steps): 12 s on 4 vCPUs (AMD EPYC).", "Our DFT code, r²SCAN single point with band energies (6 atoms, 432 k-points, bands at 205 k-points): 18 s on 4 vCPUs (AMD EPYC).", "Our DFT code, r²SCAN single point with density of states (6 atoms, 216 k-points, 1,728-point k-mesh for the density of states): 14 s on 4 vCPUs (AMD EPYC).", "Our DFT code, r²SCAN+SOC single point with density of states (6 atoms, 216 k-points, 1,728-point k-mesh for the density of states): 19 s on 16 vCPUs (AMD EPYC).", "Together these used 27 vCPU-minutes."]}}